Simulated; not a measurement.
{"formula": "Na2CdPb", "space_group": "F-43m", "property": "optical response and colour of a metal", "method": {"name": "r²SCAN", "program": "dft", "known_error": "In our tests on 21 metals, its reflectance near 633 nm missed the measured one by 4 percentage points in the median, but by 19 to 28 in copper, TiN and AuAl₂, and in an earlier test by 38 in VN."}, "notes": ["The spectrum is that of independent particles, without local fields or spin–orbit coupling. The free electrons' damping isn't calculated, but taken as 0.1 eV. The transitions between bands are smeared by 0.1 eV, and their lifetimes, which would smooth peaks and dips, are left out.", "A reflectance is a flat surface's at normal incidence, and the colour is that of its mirror reflection in daylight. They and ε are means over polarisations. The film is free-standing and has that mean ε, and the sunlight is AM1.5G. The sphere is far smaller than the wavelength, and a value for a range is a mean over photon energy. The dip is the lowest clear local minimum from 390 to 750 nm, and its place is only rough.", "The lowest plasmon is taken as the first energy at which ε₁ rises through zero with an ε₂ under 2, or under 5 if that zero is sharp. The strongest peak of energy loss can lie far higher. Over 8 eV ε₁ often grazes zero, so the plasmon can be many eV wide, and another zero could have counted. Its energy hasn't been tested against measurement.", "The remaining notes are on the crystal's structure and ground state.", "A real form can lie above another if it is made at high pressure or temperature. DFT can also misrank two forms, as r²SCAN puts rutile above anatase, and hcp Co above bcc."], "caution": "The crystal's structure or ground state is in some doubt; see the notes after the results.", "values": {"unscreened_plasma_energy_of_free_electrons_eV": 2.51, "lowest_plasmon_eV": 9.16, "interband_onset_eV": null, "reflectance_percent": {"450 nm": 66, "550 nm": 71, "633 nm": 57, "650 nm": 55}, "permittivity_at_633_nm": {"ε1": 25, "ε2": 33}, "dip_in_reflectance": {"wavelength_nm": 410, "reflectance_percent": 58}, "interband_ε2": {"0.5 eV": 28, "0.75 eV": 26, "1 eV": 22, "1.25 eV": 18, "1.5 eV": 16, "2 eV": 37, "3 eV": 13, "5 eV": 3.1}, "colour_CIELAB": {"L*": 86, "a*": -8, "b*": 2, "C*": 8}, "sunlight_absorbed_by_an_opaque_piece_percent": 44, "daylight_through_a_10_nm_film_percent": 10, "absorption_of_a_small_sphere_in_water_um2_per_um3": {"400 to 700 nm": 11, "700 to 1350 nm": 4.4}, "mean_interband_ε2_from_800_to_2500_nm": 22}, "structure": {"cell": {"a": 7.37}, "sites": [["Na", "4a", 0, 0, 0], ["Na", "4c", 0.25, 0.25, 0.25], ["Cd", "4b", 0.5, 0.5, 0.5], ["Pb", "4d", 0.75, 0.75, 0.75]], "relaxed_in": "r²SCAN", "starting_structure": "a measured one from the Crystallography Open Database"}, "ground_state": {"method": "r²SCAN", "program": "dft", "energy_above_hull_meV_per_atom": 7, "magnetic_order": "none"}, "notes_on_the_results": {"notes": ["The mean ε₁ first rises through zero at 0.42 eV, but with an ε₂ of 38 that is too damped to count as a plasmon. The lowest zero that is sharp, or has little loss, is the plasmon at 9.16 eV.", "Up to 8 eV, the mean ε₂ of the transitions between bands has a local peak of 53 at 2.2 eV. It is already over 1 at 0.3 eV, the lowest energy that is looked at, so no onset is given. A clear window, in which it stays under 1 just above the plasmon, is looked for only where the plasmon lies under 5 eV.", "Between 0.5 and 5 eV, a small sphere of it in water absorbs with its most prominent peak at 3.00 eV, where its cross-section for each volume is 24 μm² per μm³ and ε is −6.7 + 13i. By 5 eV that cross-section has risen further, to 167. The sphere's plasmon needs ε₁ near −3.5 and a small ε₂.", "The remaining notes are on the crystal's structure and ground state.", "The crystal lies 7 meV per atom above another structure of this formula, one built by analogy with a form of Na₂CdSn, in space group P6_3/mmc."]}, "run_times": {"this_property": ["r²SCAN single point with independent-particle optics (4 atoms, 9×9×9 k-mesh, 29 empty bands): 88 s on 4 vCPUs (AMD EPYC)."]}}